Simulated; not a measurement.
{"formula": "W3Mo", "space_group": "R-3m", "property": "relaxed structure and formation energy", "method": {"name": "r²SCAN", "program": "dft", "known_error": "On alloys and other crystals with few anions or none in our tests, it missed measured formation enthalpies by 0.05 eV per atom and volumes by 1.5% on average. Its competing phases and elements may have used one too. Put on one zero, their energies agreed within 0.13 meV per atom in nine of ten, but about one magnetic run in fifty ended in another state."}, "notes": ["A learned potential took the relaxation's first steps, and DFT finished it. No distortion of lower symmetry was looked for, except any that an order of spins or orbitals brings, so the crystal may be unstable against one.", "The values with spin–orbit coupling rest on a further run, with no atom moved. All the others leave it out.", "The hull is built from a list of measured and predicted phases of these elements, in the same method. Most of those were relaxed by a learned potential and then loosely by DFT, which in a few left the potential's cell as it was.", "In our tests the cohesive energies of 22 transition metals missed by 0.4 eV per atom on average, and a compound carries its elements' errors in proportion.", "The states at the Fermi level are averaged over about 0.1 eV.", "The formation energy is relative to bcc W and bcc Mo."], "caution": "Some of these results are doubtful; see the notes after them.", "structure": {"cell": {"a": 8.95, "c": 2.741}, "sites": [["W", "9d", 0.5, 0, 0.5], ["Mo", "3b", 0, 0, 0.5]], "relaxed_in": "r²SCAN", "before_relaxation": {"source": "a calculated one from the Alexandria database", "space_group": "R-3m", "cell": {"a": 9.007, "c": 2.747}, "sites": [["W", "9d", 0.5, 0, 0.5], ["Mo", "3b", 0, 0, 0.5]]}}, "values": {"formation_energy_eV_per_atom": -0.001, "energy_above_hull_meV_per_atom": 3, "cohesive_energy_eV_per_atom": 7.38, "band_gap_eV": 0.0, "states_at_fermi_level_per_eV_per_atom": 0.42, "unenhanced_sommerfeld_coefficient_mJ_per_K2_per_mol_of_atoms": 0.98, "density_g_per_cm3": 16.96, "volume_Å3_per_atom": 15.84, "magnetic_order": "none", "formation_energy_with_spin_orbit_eV_per_atom": 0.005, "band_gap_with_spin_orbit_eV": 0.0, "states_at_fermi_level_with_spin_orbit_per_eV_per_atom": 0.4, "dimensions_of_bonding": 3, "is_polar": false, "nearest_neighbours_Å": {"W–Mo": 2.74, "W–W": 2.74}, "neighbours": {"W": "10 W (6 at 2.74 and 4 at 3.16 Å) and 4 Mo (2 at 2.74 and 2 at 3.16 Å)", "Mo": "12 W (6 at 2.74 and 6 at 3.16 Å) and 2 Mo at 2.74 Å"}, "lowest_mixture_of_other_formulas": [{"formula": "W7Mo", "space_group": "R-3m", "share_of_atoms": 0.667, "formation_energy_eV_per_atom": -0.003, "structure_is_from": "Alexandria"}, {"formula": "WMo", "space_group": "Pm-3m", "share_of_atoms": 0.333, "formation_energy_eV_per_atom": -0.008, "structure_is_from": "OQMD"}], "energy_above_that_mixture_meV_per_atom": 3}, "notes_on_the_results": {"notes": ["Another structure of this formula, one from OQMD in space group Fm-3m, lies 1 meV per atom below the crystal, which counts as a tie, and has nearly the same volume.", "No lower state came from starting with parallel or opposed spins."]}, "run_times": {"relaxation_and_ground_state": ["The learned potential PET-MAD, first guess at the structure, which DFT may not use (4 atoms): 8 s on 4 vCPUs (Intel Xeon).", "r²SCAN single point, 13 runs: from 4 s (4 atoms, 160 k-points, spin-polarised) to 14 s (8 atoms, 256 k-points, spin-polarised, light settings) on 4 vCPUs (AMD EPYC), summing to 2.0 min.", "r²SCAN single point (8 atoms, 378 k-points, spin-polarised, light settings): 10 s on 16 vCPUs (AMD EPYC).", "r²SCAN relaxation (4 atoms, 686 k-points, 5 steps): 12 s on 4 vCPUs (AMD EPYC).", "r²SCAN relaxation (4 atoms, 3,456 k-points, 6 steps): 9 s on 16 vCPUs (AMD EPYC).", "r²SCAN single point with band energies (4 atoms, 686 k-points, bands at 371 k-points): 8 s on 4 vCPUs (AMD EPYC).", "r²SCAN single point with density of states (4 atoms, 2,500 k-points): 15 s on 4 vCPUs (AMD EPYC).", "r²SCAN+SOC single point with density of states (4 atoms, 2,500 k-points): 13 s on 16 vCPUs (AMD EPYC).", "Together these used 19 vCPU-minutes."]}}